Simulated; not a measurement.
{"formula": "Sc5Zn4Ga", "space_group": "P4/mmm", "property": "plasma frequency and Fermi velocity", "method": {"name": "r²SCAN", "program": "The DFT code and BoltzTraP2 26.3.1", "known_error": "In our tests on 28 metals, its plasma frequencies missed the measured ones by 13% in the median and were mostly too high, most of all in the magnets Fe and FeSn, at 1.7 and 2.6 times the measured."}, "notes": ["BoltzTraP2 interpolated the bands from 304 irreducible k-points. The sums over the Fermi surface are at 300 K, without spin–orbit coupling. The plasma frequency is Drude's, unscreened. All electrons are taken to have one mean free path λ, which isn't calculated. Correlations that make electrons heavier are left out."], "structure": {"cell": {"a": 3.333, "c": 16.648}, "sites": [["Sc", "1a", 0, 0, 0], ["Sc", "2g", 0, 0, 0.2], ["Sc", "2g", 0, 0, 0.3989], ["Zn", "2h", 0.5, 0.5, 0.1005], ["Zn", "2h", 0.5, 0.5, 0.2983], ["Ga", "1d", 0.5, 0.5, 0.5]], "relaxed_in": "r²SCAN", "starting_structure": "a calculated one from the Alexandria database"}, "values": {"plasma_frequency_eV": 3.69, "rms_fermi_velocity_1e5_m_per_s": 3.77, "resistivity_times_mean_free_path_1e-16_ohm_m2": 15.1, "lowest_plasma_frequency_eV": 3.31, "highest_plasma_frequency_eV": 3.87, "resistivity_times_mean_free_path_along_best_axis_1e-16_ohm_m2": 13.4, "resistivity_times_mean_free_path_along_worst_axis_1e-16_ohm_m2": 20.4}, "ground_state": {"method": "r²SCAN", "program": "dft", "energy_above_hull_meV_per_atom": 7, "magnetic_order": "none"}, "notes_on_the_results": {"notes": ["The plasma frequency is 3.87 eV in the ab plane and 3.31 along c, with a root mean square of 3.69. On their own k-mesh, these sums have 0.68 states per eV and atom at the Fermi level.", "The resistivity times λ is 13.4 × 10⁻¹⁶ Ω m² in the ab plane and 20.4 along c, with a harmonic mean of 15.1."]}, "run_times": {"this_property": ["r²SCAN single point with band energies (10 atoms, 288 k-points, bands at 56 k-points): 19 s on 4 vCPUs (AMD EPYC).", "r²SCAN single point with band energies, 4 runs (10 atoms, 288 k-points): from 9 s (bands at 128 k-points) to 20 s (bands at 320 k-points) on 16 vCPUs (AMD EPYC), summing to 56 s.", "BoltzTraP2, band interpolation and Boltzmann transport, 3 runs (10 atoms, 10 bands): from 5 s (56 irreducible k-points) to 6 s (304 irreducible k-points) on 4 vCPUs (AMD EPYC), summing to 16 s.", "Together these used 17 vCPU-minutes."]}}